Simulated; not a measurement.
{"formula": "SrErInBr6", "space_group": "P-31c", "property": "band gap", "method": {"name": "HSE06, without phonons or spin–orbit coupling", "program": "our DFT code", "known_error": "In our tests on six semiconductors with 4f electrons in the core, HSE06's gap was narrower than the measured one, mostly an edge of absorption, by 0.35 eV on average and by up to 0.6."}, "notes": ["Real 4f levels can lie within the gap, and absorb light below it.", "The gap with spin–orbit coupling isn't calculated, since our PAW files with 4f electrons in the core are only scalar-relativistic.", "Spin–orbit coupling, which is left out, may narrow this gap.", "The remaining notes are on the crystal's structure and ground state.", "Er is calculated as trivalent, with its 4f electrons held in the core, so their moment and levels are left out. Its PAW file is pslibrary's, regenerated with an added f projector that was set by agreement with VASP."], "values": {"band_gap_eV": 3.89, "gap_type": "indirect", "valence_top_at": "Γ", "conduction_bottom_at": "M", "least_direct_gap_eV": 4.06, "least_direct_gap_at": "Γ", "band_gap_with_spin_orbit_eV": null}, "structure": {"cell": {"a": 7.564, "c": 13.256}, "sites": [["Sr", "2c", "1/3", "2/3", 0.25], ["Er", "2d", "2/3", "1/3", 0.25], ["In", "2b", 0, 0, 0], ["Br", "12i", 0.0268, 0.379, 0.6283]], "relaxed_in": "r²SCAN+rVV10", "starting_structure": "a calculated one from the Alexandria database"}, "ground_state": {"method": "r²SCAN+rVV10", "program": "our DFT code", "energy_above_hull_meV_per_atom": 39, "band_gap_eV": 3.33, "magnetic_order_without_4f_moments": "none"}, "run_times": {"this_property": ["Our DFT code, HSE06 single point with band energies (18 atoms, 12 k-points, bands at 3 k-points): 3.3 min on 16 vCPUs (Intel Xeon)."]}}